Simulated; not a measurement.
{"formula": "ThRu2B2", "space_group": "Fddd", "property": "electric field gradients and quadrupole couplings", "method": {"name": "r²SCAN", "program": "dft", "known_error": "In our tests on 74 crystals, 83 quadrupole couplings of various elements lay typically 10% from the measured ones, and within 25% four times in five, though small ones can be far off."}, "notes": ["The gradients are for atoms at rest. Vzz is the tensor's principal value of largest size. A coupling is the size of eQVzz/h, for the isotope's tabulated quadrupole moment Q (Stone, IAEA, INDC(NDS)-0833, 2021).", "Spin–orbit coupling is left out, which can move the gradients at and beside Th. In our tests it moved some heavy elements' by next to nothing, and Bi's in Bi₂Se₃ by over half.", "We haven't compared a gradient at Th with measurement, so the known error doesn't cover it."], "caution": "Some of these results are doubtful; see the notes after them.", "structure": {"origin_choice": 2, "cell": {"a": 6.532, "b": 9.023, "c": 10.087}, "sites": [["Th", "8a", 0.125, 0.125, 0.125], ["Ru", "16g", 0.125, 0.125, 0.4878], ["B", "16f", 0.125, 0.443, 0.125]], "relaxed_in": "r²SCAN", "starting_structure": "a calculated one from the Materials Project"}, "values": {"sites": {"Th": {"Vzz_1e21_V_per_m2": 10.9, "asymmetry": 0.32, "isotope": "229Th", "quadrupole_coupling_size_MHz": 817, "highest_NQR_line_MHz": 240}, "Ru": {"Vzz_1e21_V_per_m2": 11.8, "asymmetry": 0.28, "isotope": "101Ru", "quadrupole_coupling_size_MHz": 131, "highest_NQR_line_MHz": 38.8}, "B": {"Vzz_1e21_V_per_m2": -1.02, "asymmetry": 0.84, "Vzz_axis": "at 19° to its shortest bond (to Ru)", "isotope": "11B", "quadrupole_coupling_size_MHz": 0.998, "highest_NQR_line_MHz": 0.554}}}, "ground_state": {"method": "r²SCAN", "program": "dft", "energy_above_hull_meV_per_atom": 0, "magnetic_order": "none"}, "notes_on_the_results": {"notes": ["By Löwdin's projections, B's p orbital along the axis of Vzz holds 0.91 electrons, and the two across it 0.80 each on average. These counts move charge from anions to cations, so they compare only between sites with like neighbours, and to about 0.03 electron. In our tests an imbalance of under 0.2 electron followed the gradient poorly.", "At Th and Ru, a coarser mesh of k-points may change the gradient by up to a quarter, or by 0.04 × 10²¹ V/m² where it is small.", "Where the asymmetry is near 1, Vzz's sign and axis say little."]}, "run_times": {"this_property": ["r²SCAN single point with electric field gradients, 2 runs (10 atoms): 12 s (1,372 k-points) and 16 s (2,880 k-points) on 16 vCPUs (AMD EPYC).", "r²SCAN single point (10 atoms, 576 k-points): 24 s on 4 vCPUs (AMD EPYC).", "Together these used 9.1 vCPU-minutes."]}}